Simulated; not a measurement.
{"formula": "BiVO4", "space_group": "Pbcn", "property": "relaxed structure and formation energy", "method": {"name": "r²SCAN", "program": "dft", "known_error": "On oxides and halides in our tests, it missed measured formation enthalpies by 0.07 eV per atom and volumes by 1% on average. Its competing phases and elements may have used any of our builds. Put on one zero, their energies agreed within 0.13 meV per atom in nine of ten, but about one magnetic run in fifty ended in another state."}, "notes": ["A learned potential took the relaxation's first steps, and DFT finished it. No distortion of lower symmetry was looked for, except any that an order of spins or orbitals brings, so the crystal may be unstable against one.", "The values with spin–orbit coupling rest on a further run, with no atom moved. All the others leave it out. In our tests on four compounds of Pb, formation energies lay 0.12 eV per atom below measured enthalpies on average without the coupling, and 0.03 below with it.", "The hull is built from a list of measured and predicted phases of these elements, in the same method. Most of those were relaxed by a learned potential and then loosely by DFT, which in a few left the potential's cell as it was.", "In our tests the cohesive energies of 22 transition metals missed by 0.4 eV per atom on average, and a compound carries its elements' errors in proportion.", "Without spin–orbit coupling, which lowers free atoms of Tl, Pb, Bi and Po, the cohesive energy is too high.", "A label such as O1 counts that element's sites, in the structure's order.", "The formation energy is relative to rhombohedral Bi, bcc V and O₂ molecules.", "A real form can lie above another if it is made at high pressure or temperature. DFT can also misrank two forms, as r²SCAN puts rutile above anatase, and hcp Co above bcc.", "With spin–orbit coupling a gap in r²SCAN is usually too narrow, so it needn't be nearer the real one than the gap without."], "structure": {"cell": {"a": 5.023, "b": 11.979, "c": 5.307}, "sites": [["Bi", "4c", 0, 0.1148, 0.25], ["V", "4c", 0, 0.3935, 0.25], ["O", "8d", 0.1467, 0.3076, 0.0436], ["O", "8d", 0.2442, 0.0343, 0.9154]], "relaxed_in": "r²SCAN", "before_relaxation": {"source": "a measured one from the Crystallography Open Database", "space_group": "Pbcn", "cell": {"a": 5.052, "b": 12.003, "c": 5.328}, "sites": [["Bi", "4c", 0, 0.1096, 0.25], ["V", "4c", 0, 0.3938, 0.25], ["O", "8d", 0.143, 0.3077, 0.042], ["O", "8d", 0.242, 0.0336, 0.917]]}}, "values": {"formation_energy_eV_per_atom": -2.109, "energy_above_hull_meV_per_atom": 8, "cohesive_energy_eV_per_atom": 5.16, "band_gap_eV": 2.79, "gap_is_direct": false, "least_direct_gap_eV": 2.85, "density_g_per_cm3": 6.74, "volume_Å3_per_atom": 13.3, "magnetic_order": "none", "formation_energy_with_spin_orbit_eV_per_atom": -2.018, "band_gap_with_spin_orbit_eV": 2.63, "least_direct_gap_with_spin_orbit_eV": 2.69, "dimensions_of_bonding": 3, "is_polar": false, "nearest_neighbours_Å": {"V–O": 1.67, "Bi–O": 2.34}, "neighbours": {"Bi": "8 O at 2.34 to 2.66 Å [BiO₈ triangular dodecahedron]", "V": "4 O (2 at 1.67 and 2 at 1.78 Å) [VO₄ tetrahedron, angles 104 to 122°]", "O1": "1 V at 1.67 Å and 2 Bi at 2.54 and 2.66 Å", "O2": "1 V at 1.78 Å and 2 Bi at 2.34 and 2.36 Å"}, "shortest_distances_of_other_pairs_Å": {"Bi–V": 3.34, "V–V": 3.68, "Bi–Bi": 3.82}, "lowest_mixture_of_other_formulas": [{"formula": "Bi4V2O11", "space_group": "P2_1/c", "share_of_atoms": 0.708, "formation_energy_eV_per_atom": -1.881, "structure_is_from": "the Materials Project"}, {"formula": "V2O5", "space_group": "P4/n", "share_of_atoms": 0.292, "formation_energy_eV_per_atom": -2.478, "structure_is_from": "our own calculations"}], "energy_above_that_mixture_meV_per_atom": -54}, "measured": ["Measured at an unlisted temperature: a = 5.052 Å, b = 12.003 Å and c = 5.328 Å (Zeitschrift für Kristallographie 169, 289, 1984; COD 9014682). The relaxed volume is 1.2% smaller. In the measured cell, the relaxed fractional coordinates put every atom within 0.07 Å of its measured place.", "Measured: density 6.57 g/cm³ (pucherite, calculated from X-ray cell).", "Measured: density 6.57 g/cm³ (pucherite).", "Measured: volume 13.46 Å³/atom (diffraction).", "Measured: volume 13.51 Å³/atom (diffraction).", "Measured: volume 13.44 Å³/atom (diffraction)."], "notes_on_the_results": {"notes": ["Through its 8 O, Bi shares edges with 2 Bi and 1 V, and corners with 4 Bi and 6 V. Through its 4 O, V shares an edge with 1 Bi, and corners with 6 Bi.", "The crystal lies 8 meV per atom above another structure of this formula, one from the Materials Project in space group I4_1/a. That structure has a formation energy of −2.116 eV per atom and 12.7 Å³ per atom, and is listed with 12 atoms in its primitive cell. On its own mesh of k-points, that structure's gap is 2.5 eV in r²SCAN. The Materials Project or the COD lists a sample in that space group.", "The V₂O₅ in the mixture lies 12 meV per atom below a measured form, which is in space group Pmmn (COD 2020756).", "The relaxed crystal is itself among the listed phases, and the Materials Project or the COD lists a sample in its space group.", "No moments survive from a start with parallel spins.", "The band gap is indirect, from a point near k = (0, 0, 0.43) to a point near k = (0.48, 0, 0). The least direct gap lies at a point near k = (0.46, 0, 0). Here k is in the reciprocal axes of the conventional cell.", "Without spin–orbit coupling, a wide gap in r²SCAN of an oxide of Bi is typically within about 10% of the measured edge of absorption."]}, "run_times": {"relaxation_and_ground_state": ["r²SCAN single point, 3 runs (24 atoms): from 7 s (18 k-points) to 17 s (144 k-points) on 4 vCPUs, summing to 41 s.", "r²SCAN relaxation (24 atoms, 36 k-points, 8 steps): 16 s on 4 vCPUs (AMD EPYC 9R45).", "r²SCAN single point with band energies, 2 runs (24 atoms, 32 k-points): 10 s (bands at 37 k-points) and 13 s (bands at 70 k-points) on 16 vCPUs (Intel Xeon).", "r²SCAN single point with band energies, 3 runs (24 atoms, 32 k-points): from 14 s (bands at 8 k-points) to 23 s (bands at 22 k-points) on 4 vCPUs, summing to 56 s.", "r²SCAN+SOC single point with band energies, 2 runs (24 atoms, 18 k-points): 21 s (bands at 15 k-points) and 27 s (with a search for the band edges over many further k-points) on 16 vCPUs (Intel Xeon).", "Together these used 26 vCPU-minutes."]}}